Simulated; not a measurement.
{"formula": "V2O5", "space_group": "Cc", "property": "point defect", "of": {"defect": "Mo on V's site", "site": ["V", "4a", 0.2024, 0.2708, 0.7061]}, "method": {"name": "r²SCAN supercell at one k-point, searched from several starting structures in PBEsol, relaxed in VASP, given its energies by single points in our DFT code, corrected for its size, and set against HSE06's band edges", "program": "VASP 6.6.1 for the supercells' structures, with our DFT code for their energies, our DFT code for the band edges and the permittivity, and pydefect 0.10.1 for the correction", "known_error": "Twenty donors' levels were 0.15 eV from measured ones on average, but the seven deeper than 0.1 eV were 0.4 off and the worst 1.4; formation energies were 0.5 eV off for Schottky and Frenkel pairs, nearly all in halides, and a like calculation of neutral oxygen vacancies was 0.8 eV off. All those tests but the oxygen vacancies' had VASP's energies for the supercells, and not our DFT code's. The cells weren't relaxed again in our DFT code, which would usually change the energies only slightly."}, "notes": ["Charges from +1 to −1 were calculated, in a supercell of 70 atoms whose images lie 10.5 Å apart. There, at one mean-value k-point, away from Γ, VASP relaxed eleven defect structures with PBEsol, and then, with r²SCAN, the best at each charge that the defect held. A relaxation stops, often at its first step in the second functional, once it is predicted to gain under 4 meV more in the first or 8 meV in the second, and that gain is counted. One that runs out of steps may have up to 50 meV left. The size correction (after Kumagai and Oba) uses a static permittivity of 16 to 34 by axis. Of two sites it is on the one that is lowest at a charge of +1, by 0.21 eV in PBEsol. Its other charges were started only there, and on another site its levels may differ.", "Only the nearest neighbours are listed, so longer bonds may be left out. In such a compound of V, HSE06's gap may be too wide as well as too narrow, and the levels' depths err with it. The edges' error also passes into the formation energies of charged states, and of those with a shallow or localised carrier.", "The remaining notes are on the crystal's structure and ground state.", "The gap in r²SCAN is typically 20 to 30% too narrow, by our tests."], "caution": "Some of these results are doubtful; see the notes after them.", "values": {"host_band_gap_eV": 2.98, "stable_charges": [1, 0], "further_charges_may_be_stable": true, "transition_levels": [{"charges": "+1/0", "above_valence_band_eV": null, "below_conduction_band_eV": null}], "formation_energy_with_fermi_level_at_valence_band_top_eV": {"+1": -2.37, "0": null}, "formation_energy_with_fermi_level_in_mid_gap_eV": -0.88, "growth_for_these_energies": {"favours_the_defect": "most", "chemical_potentials_from_elements_at_0_K_eV": {"Mo": -4.55, "V": -5.51}, "in_equilibrium_with": ["solid Mo₉O₂₆ from the Materials Project", "solid V₆O₁₃ from the Materials Project"]}, "unpaired_electrons": {"+1": 0, "0": 1}}, "structure": {"cell": {"a": 7.603, "b": 7.31, "c": 7.568, "beta": 116.41}, "sites": [["V", "4a", 0, 0.1266, 0], ["V", "4a", 0.2024, 0.2708, 0.7061], ["O", "4a", 0.1191, 0.2632, 0.9038], ["O", "4a", 0.1623, -0.0197, 0.1732], ["O", "4a", 0.3306, 0.5039, 0.3222], ["O", "4a", 0.3906, 0.245, 0.6119], ["O", "4a", 0.5167, 0.1575, 0.0203]], "relaxed_in": "r²SCAN", "starting_structure": "a calculated one from the Open Quantum Materials Database"}, "ground_state": {"method": "r²SCAN", "program": "our DFT code", "energy_above_hull_meV_per_atom": 15, "magnetic_order": "none"}, "notes_on_the_results": {"notes": ["Aligned by the mean electrostatic potential, HSE06's valence-band top lies 0.62 eV below r²SCAN's, and its conduction-band bottom 0.49 eV above r²SCAN's, whose gap is 1.86 eV with the supercell's settings. Unless it is said below, a deep level stays put while those edges move, so its depth changes by that edge's shift.", "The formation energies and levels are from single points in our DFT code with r²SCAN, at the same k-point, on the structures that VASP relaxed: the perfect cell's and the defect's at a charge of +1, and also as the trapped electron distorts it. The elements' energies are our DFT code's too, as the chemical potentials are. The structures, the spins, the orbitals that decide which states count and the relaxation that follows a capture are VASP's. So are r²SCAN's own gap and band edges above.", "It isn't known whether the defect can turn negative.", "At a charge of +1, it has 5 O at 1.66 to 1.94 Å, where V had 5 O at 1.57 to 1.92 Å. At a charge of 0 the defect has the localised electron. 48% of its orbital is on one Mo. The Mo's 6 bonds to O, of 1.66 to 2.43 Å, lengthen by between 0.00 and 0.05 Å.", "The following capture's numbers are only for information, and aren't settled, since the energy of one of its two charges isn't. At a charge of 0 the defect can capture a hole from the valence-band top, which frees 2.69 eV. The atoms then move, by 0.8 amu^½ Å in mass-weighted distance, and give 0.52 eV to phonons, so the emission peaks at 2.18 eV. Of that relaxation, 0.28 eV is the correction for the cell's size, mostly for the ions' polarisation beyond it. The motion and its forces are only those within the cell. By the forces that set off that motion, the phonons' mean energy is 105 meV, and so the Huang–Rhys factor is 4.9. That makes the band 0.55 eV wide at half its height in the cold, and 0.56 eV at 300 K. The two states' parabolas cross 2.3 eV up, which is the classical barrier to capture without light. Any error in HSE06's gap passes into these energies.", "Where Mo has a partly filled d or f shell, its levels are less sure, since r²SCAN misplaces such a shell. At a charge of −1 the extra electrons spread widely from each of the search's usual starting structures that settled in PBEsol, whose conduction band lies too low. So four distorted starting structures were relaxed again at a k-point where that band lies 0.25 eV higher. None gave a settled structure with those electrons localised in the gap. A DX centre isn't ruled out.", "At a charge of 0 the electron is loosely trapped. In our tests such ones came out up to 1.1 eV deeper than in HSE06, so that charge's energy and levels aren't settled.", "These numbers aren't settled, and are only for information. With the Fermi level at the valence-band top, the formation energy came out at 0.32 eV at a charge of 0. A localised carrier's energy is from an orbital of the distorted cell without it, and moves with its band edge from r²SCAN to HSE06. Counted from the valence-band top, the runs put the level (+1/0) at 2.69 eV.", "O₂ is taken as no richer than at 1000 K and 1 bar, and all else is at 0 K. With the Fermi level less than 2.37 eV above the valence-band top its energy is below zero, so it would form until it had pushed the Fermi level back.", "The remaining notes are on the crystal's structure and ground state.", "The crystal lies 15 meV per atom above another structure of this formula, one from our own calculations in space group P4/n."]}, "run_times": {"this_property": ["Our DFT code, r²SCAN single point (14 atoms, 63 k-points): 11 s on 4 vCPUs (AMD EPYC).", "Our DFT code, HSE06 single point with band energies (14 atoms, 63 k-points, bands at 2 k-points): 73 s on 16 vCPUs (AMD EPYC).", "Our DFT code, r²SCAN single point with band energies (14 atoms, 96 k-points, bands at 4 k-points): 15 s on 4 vCPUs (AMD EPYC).", "Our DFT code, r²SCAN DFPT Γ-point phonons, permittivity and Born charges with their ground state (14 atoms, 100 k-points, further k-points of its own for the field's response): 50 s on 16 vCPUs (AMD EPYC).", "pydefect, finite-size charge corrections, 17 runs: 2 to 4 s each on 4 vCPUs, summing to 43 s.", "Our DFT code, r²SCAN single point, 3 runs (70 atoms, 1 k-point): from 14 s to 58 s (both of those: charged cell) on 4 vCPUs (Intel Xeon), summing to 99 s.", "Our DFT code, r²SCAN single point with band energies (14 atoms, 96 k-points, bands at 15 k-points): 14 s on 4 vCPUs (Intel Xeon).", "Its runs, timed or not, include those on the perfect crystal, and any on an element, but not those behind its hull of competing phases."]}}